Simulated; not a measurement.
{"formula": "HfRhPd2", "space_group": "P4/mmm", "property": "relaxed structure and formation energy", "method": {"name": "r²SCAN", "program": "dft", "known_error": "On alloys and other crystals with few anions or none in our tests, it missed measured formation enthalpies by 0.05 eV per atom and volumes by 1.5% on average. Its competing phases and elements may have used any of our builds. Put on one zero, their energies agreed within 0.13 meV per atom in nine of ten, but about one magnetic run in fifty ended in another state."}, "notes": ["A learned potential took the relaxation's first steps, and DFT finished it. No distortion of lower symmetry was looked for, except any that an order of spins or orbitals brings, so the crystal may be unstable against one.", "The values with spin–orbit coupling rest on a further run, with no atom moved. All the others leave it out.", "The hull is built from a list of measured and predicted phases of these elements, in the same method. Most of those were relaxed by a learned potential and then loosely by DFT, which in a few left the potential's cell as it was.", "In our tests the cohesive energies of 22 transition metals missed by 0.4 eV per atom on average, and a compound carries its elements' errors in proportion.", "The states at the Fermi level are averaged over about 0.1 eV.", "The formation energy is relative to hcp Hf, fcc Rh and fcc Pd (ferromagnetic in r²SCAN, unlike the real metal; the moments lower that metal by about 10 meV per Pd atom).", "Our list of phases has no other structure of this formula, so none was compared."], "values": {"formation_energy_eV_per_atom": -0.823, "energy_above_hull_meV_per_atom": 29, "cohesive_energy_eV_per_atom": 5.82, "band_gap_eV": 0.0, "states_at_fermi_level_per_eV_per_atom": 0.73, "unenhanced_sommerfeld_coefficient_mJ_per_K2_per_mol_of_atoms": 1.72, "density_g_per_cm3": 13.24, "volume_Å3_per_atom": 15.5, "magnetic_order": "none", "formation_energy_with_spin_orbit_eV_per_atom": -0.822, "band_gap_with_spin_orbit_eV": 0.0, "states_at_fermi_level_with_spin_orbit_per_eV_per_atom": 0.74, "dimensions_of_bonding": 3, "is_polar": false, "nearest_neighbours_Å": {"Hf–Rh": 2.77, "Pd–Pd": 2.77}, "neighbours": {"Hf": "4 Rh at 2.77 Å and 8 Pd at 2.81 Å [cuboctahedron]", "Rh": "4 Hf at 2.77 Å and 8 Pd at 2.81 Å [cuboctahedron]", "Pd": "4 Pd at 2.77 Å, 4 Hf at 2.81 Å and 4 Rh at 2.81 Å [cuboctahedron]"}, "shortest_distances_of_other_pairs_Å": {"Hf–Hf": 3.92, "Rh–Rh": 3.92}, "lowest_mixture_of_other_formulas": [{"formula": "Hf2RhPd5", "space_group": "Pbam", "share_of_atoms": 0.8, "formation_energy_eV_per_atom": -0.87, "structure_is_from": "Alexandria"}, {"formula": "HfRh3", "space_group": "Pm-3m", "share_of_atoms": 0.2, "formation_energy_eV_per_atom": -0.779, "structure_is_from": "the Materials Project"}], "energy_above_that_mixture_meV_per_atom": 29}, "structure": {"cell": {"a": 3.92, "c": 4.036}, "sites": [["Hf", "1a", 0, 0, 0], ["Rh", "1c", 0.5, 0.5, 0], ["Pd", "2e", 0, 0.5, 0.5]], "relaxed_in": "r²SCAN", "before_relaxation": {"source": "a calculated one from the Alexandria database", "space_group": "P4/mmm", "cell": {"a": 3.948, "c": 4.065}, "sites": [["Hf", "1a", 0, 0, 0], ["Rh", "1c", 0.5, 0.5, 0], ["Pd", "2e", 0, 0.5, 0.5]]}}, "notes_on_the_results": {"notes": ["No lower state came from starting with parallel or opposed spins."]}, "run_times": {"relaxation_and_ground_state": ["The learned potential PET-MAD, first guess at the structure, which DFT may not use (4 atoms): 14 s on 4 vCPUs (AMD EPYC).", "r²SCAN single point, 11 runs: from 5 s (4 atoms, 500 k-points, light settings) to 18 s (8 atoms, 250 k-points, spin-polarised, light settings) on 4 vCPUs (AMD EPYC), summing to 1.9 min.", "r²SCAN relaxation (4 atoms, 588 k-points, 5 steps): 12 s on 4 vCPUs (AMD EPYC).", "r²SCAN relaxation (4 atoms, 3,380 k-points, 5 steps): 13 s on 16 vCPUs (AMD EPYC).", "r²SCAN single point with band energies (4 atoms, 686 k-points, bands at 307 k-points): 10 s on 4 vCPUs (AMD EPYC).", "r²SCAN single point with density of states (4 atoms, 2,662 k-points): 18 s on 4 vCPUs (AMD EPYC).", "r²SCAN+SOC single point with density of states (4 atoms, 2,662 k-points): 17 s on 16 vCPUs (AMD EPYC).", "Together these used 19 vCPU-minutes."]}}